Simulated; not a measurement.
{"formula": "CaTi5O11", "space_group": "Pnma", "property": "Bader charges", "method": {"name": "r²SCAN, with Bader's analysis of the density", "program": "our DFT code", "known_error": "In our tests on over 100 crystals, our DFT code's and VASP's mean charges of an element differed by 0.01 e in the median, and by about 0.3 e at most, in perchlorates, where our DFT code's match a calculation with all the electrons."}, "notes": ["Sites are numbered by element in the order of the structure's list, and are given only where an element's atoms differ by 0.05 e or more.", "A Bader charge is not an oxidation state: in a salt it's usually smaller, and in an alloy it also counts how the atoms share the space.", "Our own script averages the atoms' charges, and gives any maximum of the density on a bond between two like atoms of a non-metal or metalloid to those atoms.", "The remaining notes are on the crystal's structure and ground state.", "In a wide-gap oxide of Ti, V, Nb, Ta, Mo or W, the gap in r²SCAN is typically 0 to 15% below the measured edge of absorption, by our tests."], "values": {"mean_charges_e": {"Ca": 1.64, "Ti": 2.35, "O": -1.22}, "charges_of_unlike_sites_e": {"O1": -1.16, "O2": -1.24, "O3": -1.19, "O4": -1.23, "O5": -1.18, "O6": -1.26}, "mean_basin_volumes_Å3": {"Ca": 12.2, "Ti": 7.0, "O": 14.0}}, "structure": {"cell": {"a": 12.047, "b": 17.791, "c": 3.767}, "sites": [["Ca", "4c", 0.1191, 0.25, 0.0066], ["Ti", "4c", 0.4067, 0.25, 0.973], ["Ti", "8d", 0.0668, 0.0775, 0.5004], ["Ti", "8d", 0.2283, 0.5752, 0.5006], ["O", "4c", 0.4235, 0.25, 0.5015], ["O", "8d", 0.0456, 0.1779, 0.5013], ["O", "8d", 0.0793, 0.5452, 0.5003], ["O", "8d", 0.1062, 0.0765, 0.0007], ["O", "8d", 0.2098, 0.675, 0.4993], ["O", "8d", 0.2403, 0.0544, 0.5005]], "relaxed_in": "r²SCAN", "starting_structure": "a calculated one from the Materials Cloud three-dimensional crystals database, as copied in the data set Massive Atomic Diversity"}, "ground_state": {"method": "r²SCAN", "program": "our DFT code", "energy_above_hull_meV_per_atom": 1, "magnetic_order": "none"}, "run_times": {"this_property": ["Our DFT code, r²SCAN single point with Bader charges (68 atoms, 60 k-points): 44 s on 16 vCPUs (AMD EPYC)."]}}